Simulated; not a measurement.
{"formula": "C12H13N2O8V", "space_group": "P-1", "property": "Bader charges", "method": {"name": "r²SCAN+rVV10, with Bader's analysis of the density", "program": "our DFT code", "known_error": "In our tests on over 100 crystals, our DFT code's and VASP's mean charges of an element differed by 0.01 e in the median, and by about 0.3 e at most, in perchlorates, where our DFT code's match a calculation with all the electrons."}, "notes": ["Sites are numbered by element in the order of the structure's list, and are given only where an element's atoms differ by 0.05 e or more.", "A Bader charge is not an oxidation state: in a salt it's usually smaller, and in an alloy it also counts how the atoms share the space.", "Our own script averages the atoms' charges, and gives any maximum of the density on a bond between two like atoms of a non-metal or metalloid to those atoms.", "The remaining notes are on the crystal's structure and ground state.", "In a crystal of molecules, the gap in r²SCAN+rVV10 was typically 35 to 45% narrower than by G₀W₀ in our tests."], "values": {"mean_charges_e": {"N": -1.39, "H": 0.32, "V": 2.21, "C": 0.46, "O": -1.15}, "charges_of_unlike_sites_e": {"H1": 0.62, "H2": 0.15, "H3": 0.14, "H4": 0.17, "H5": 0.16, "H6": 0.57, "H7": 0.64, "H8": 0.11, "H9": 0.13, "H10": 0.17, "H11": 0.62, "H12": 0.1, "H13": 0.62, "C1": 1.74, "C2": 0.02, "C3": 0.53, "C4": 0.0, "C5": 0.02, "C6": 0.51, "C7": 0.46, "C8": 0.02, "C9": 1.73, "C10": 0.0, "C11": 0.5, "C12": 0.02, "O1": -0.86, "O2": -1.24, "O3": -1.21, "O4": -1.25, "O5": -1.21, "O6": -1.24, "O7": -1.25, "O8": -0.93}, "mean_basin_volumes_Å3": {"N": 12.7, "H": 4.1, "V": 7.5, "C": 9.4, "O": 17.6}}, "structure": {"cell": {"a": 6.547, "b": 8.048, "c": 13.607, "alpha": 103.74, "beta": 97.57, "gamma": 96.06}, "sites": [["N", "2i", 0.2079, 0.3808, 0.3766], ["N", "2i", 0.2758, 0.4704, 0.9108], ["H", "2i", 0.0917, 0.0677, 0.8799], ["H", "2i", 0.1493, 0.9504, 0.295], ["H", "2i", 0.2046, -0.015, 0.4843], ["H", "2i", 0.2048, 0.4477, 0.0509], ["H", "2i", 0.2555, 0.2805, 0.6023], ["H", "2i", 0.2527, 0.3337, 0.8858], ["H", "2i", 0.2461, 0.0756, 0.8024], ["H", "2i", 0.2339, 0.7689, 0.1208], ["H", "2i", 0.3181, 0.9585, 0.0061], ["H", "2i", 0.353, 0.5, 0.7731], ["H", "2i", 0.3353, 0.8849, 0.6602], ["H", "2i", 0.39, 0.8244, 0.8314], ["H", "2i", 0.4299, 0.0842, 0.6864], ["V", "2i", 0.2109, 0.5983, 0.3168], ["C", "2i", 0.1568, 0.2375, 0.2034], ["C", "2i", 0.1763, 0.0774, 0.3478], ["C", "2i", 0.1792, 0.2251, 0.3121], ["C", "2i", 0.2049, 0.0975, 0.4534], ["C", "2i", 0.2347, 0.262, 0.5201], ["C", "2i", 0.2361, 0.4026, 0.4777], ["C", "2i", 0.2433, 0.5383, 0.0064], ["C", "2i", 0.2598, 0.7151, 0.0434], ["C", "2i", 0.2723, 0.5913, 0.5313], ["C", "2i", 0.3108, 0.8198, 0.9799], ["C", "2i", 0.3295, 0.5679, 0.8484], ["C", "2i", 0.3491, 0.7455, 0.8821], ["O", "2i", 0.0034, 0.6805, 0.2903], ["O", "2i", 0.1298, 0.1108, 0.13], ["O", "2i", 0.1708, 0.3969, 0.1969], ["O", "2i", 0.2233, 0.1284, 0.8729], ["O", "2i", 0.2604, 0.6886, 0.4679], ["O", "2i", 0.3119, 0.6449, 0.6251], ["O", "2i", 0.3075, 1.0028, 0.6854], ["O", "2i", 0.4114, 0.71, 0.2918]], "relaxed_in": "r²SCAN+rVV10", "starting_structure": "a measured one from the Crystallography Open Database"}, "ground_state": {"method": "r²SCAN+rVV10", "program": "our DFT code", "energy_above_hull_meV_per_atom": 180, "magnetic_order": "none"}, "notes_on_the_results": {"notes": ["The remaining notes are on the crystal's structure and ground state.", "Its volume ends 5% smaller than in the measured structure from which it began. The calculation leaves out thermal and zero-point expansion."]}, "run_times": {"this_property": ["Our DFT code, r²SCAN+rVV10 single point with Bader charges (72 atoms, 72 k-points): 87 s on 16 vCPUs (Intel Xeon)."]}}